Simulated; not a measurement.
{"formula": "CuNb2S4", "space_group": "P3m1", "property": "magnetic moments under pressure", "method": {"name": "r²SCAN+rVV10, from cells of slightly less and more volume with the shape and atoms relaxed, at 0 K", "program": "dft", "known_error": "In our tests of r²SCAN on three strongly magnetic metals, the net moment's fall with pressure was within 12% of the measured one in two of them, but three times too small in YFe₂, and in 29 crystals whose d ln m/d ln V was 1 or more, another meta-GGA found no magnetic order in half, and typically differed by a factor of two in the rest."}, "notes": ["Its molecules, chains or layers are only weakly bound to one another, so the modulus, and any slope per GPa, is rough."], "caution": "The crystal's structure or ground state is in some doubt; see the notes after the results.", "values": {"log_moment_slope_with_log_volume": null, "hydrostatic_bulk_modulus_GPa": 63.8}, "structure": {"cell": {"a": 3.367, "c": 12.651}, "sites": [["Cu", "1a", 0, 0, 0], ["Nb", "1a", 0, 0, 0.2254], ["Nb", "1b", "1/3", "2/3", 0.7044], ["S", "1a", 0, 0, 0.5852], ["S", "1a", 0, 0, 0.8277], ["S", "1b", "1/3", "2/3", 0.0985], ["S", "1b", "1/3", "2/3", 0.3455]], "relaxed_in": "r²SCAN+rVV10", "starting_structure": "a calculated one from the Materials Project"}, "ground_state": {"method": "r²SCAN+rVV10", "program": "dft", "energy_above_hull_meV_per_atom": 33, "magnetic_order": "ferromagnetic", "kind_of_order_is_decided_in_this_method": false}, "notes_on_the_results": {"notes": ["With 2% less and more volume (steps of 0.02 in ln V), and the shape and atoms relaxed, in the same magnetic order, the pressure changes by +1.46 and −1.09 GPa, which is a bulk modulus of 63.8 GPa. Each 1% of volume changes a by 0.21% and c by 0.59%.", "The moments are too weak for a slope, at 0.024 μB per atom. From the squeezed cell to the stretched one, the integral of the spin density's size is 0.024, 0.024 and 0.025 μB per atom.", "The remaining notes are on the crystal's structure and ground state.", "The crystal lies 33 meV per atom above another structure of this formula, one from our own calculations in space group Cm.", "The magnetic order is undecided, since the lowest states are too close to rank with confidence. DFT often gives a metal weak moments that the real one lacks, so this one's may not be real."]}, "run_times": {"this_property": ["r²SCAN+rVV10 relaxation in a fixed cell, 7 runs (7 atoms, 900 k-points, spin-polarised): from 12 s (1 step) to 46 s (4 steps) on 16 vCPUs (Intel Xeon), summing to 3.8 min."]}}